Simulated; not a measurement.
{"formula": "Rb3TcH8", "space_group": "I-42m", "property": "elastic stiffness", "method": {"name": "r²SCAN, from the stresses under strains of about 1% with the atoms relaxed, at 0 K", "program": "dft", "known_error": "In our tests of r²SCAN on semiconductors and insulators without moments, the bulk modulus was typically 6% from the measured one (167 crystals), and the shear modulus 4%, mostly too high (57)."}, "notes": ["The constants are the independent ones, in Voigt's notation, with x along a and y in the plane of a and b.", "The first three moduli are a polycrystal's, as Hill's means of Reuss's and Voigt's bounds, and they give the sound speeds and the Debye temperature. The hydrostatic bulk modulus is a single crystal's, in the limit of zero pressure. The minimum conductivity is Cahill's estimate of what vibrations alone would carry in the same solid fully disordered, at high temperature, and isn't the crystal's.", "An elastically stable crystal can still have unstable vibrations.", "The remaining notes are on the crystal's structure and ground state.", "The gap in r²SCAN is typically 20 to 30% too narrow, by our tests."], "structure": {"cell": {"a": 6.54, "c": 8.301}, "sites": [["Rb", "2a", 0, 0, 0], ["Rb", "4d", 0, 0.5, 0.25], ["Tc", "2b", 0, 0, 0.5], ["H", "8i", 0.1033, 0.1033, 0.3334], ["H", "8i", 0.1819, 0.1819, 0.5501]], "relaxed_in": "r²SCAN", "starting_structure": "a calculated one from the Alexandria database"}, "values": {"bulk_modulus_GPa": 24.4, "shear_modulus_GPa": 11.7, "young_modulus_GPa": 30.2, "poisson_ratio": 0.29, "elastically_stable": true, "elastic_constants_GPa": {"C11": 48.9, "C12": 9.7, "C13": 16.6, "C33": 36.3, "C44": 12.4, "C66": 6.7}, "density_g_per_cm3": 3.39, "hydrostatic_bulk_modulus_GPa": 24.4, "bulk_modulus_bounds_GPa": [24.4, 24.4], "shear_modulus_bounds_GPa": [11.0, 12.4], "universal_anisotropy_index": 0.64, "bulk_over_shear_modulus": 2.09, "young_moduli_along_x_y_z_GPa": [41.2, 41.2, 26.9], "linear_compressibilities_along_x_y_z_per_TPa": [12.5, 12.5, 16.1], "longitudinal_sound_speed_km_per_s": 3.43, "transverse_sound_speed_km_per_s": 1.86, "mean_sound_speed_km_per_s": 2.07, "debye_temperature_K": 251, "minimum_lattice_thermal_conductivity_W_per_m_K": 0.66}, "ground_state": {"method": "r²SCAN", "program": "dft", "energy_above_hull_meV_per_atom": 0, "magnetic_order": "none"}, "run_times": {"this_property": ["r²SCAN relaxation in a fixed cell for the elastic constants, 4 runs (12 atoms, 5×5×5 k-mesh, 5 steps): 13 to 20 s each on 16 vCPUs (Intel Xeon), summing to 66 s.", "r²SCAN relaxation in a fixed cell for the elastic constants (12 atoms, 5×5×5 k-mesh, 1 step): 13 s on 4 vCPUs (Intel Xeon).", "Together these used 18 vCPU-minutes."]}}